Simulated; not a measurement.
{"formula": "Sc2CoGa2", "space_group": "C2/m", "property": "electric field gradients and quadrupole couplings", "method": {"name": "r²SCAN", "program": "dft", "known_error": "In our tests on 74 crystals, none a known magnet or with a U, 83 quadrupole couplings lay typically 10% from the measured ones, but small ones can be far off, and in four salts with nearly degenerate d orbitals Fe's Mössbauer splittings were mostly 1.6 to 3 times too large."}, "notes": ["The gradients are for atoms at rest. Vzz is the tensor's principal value of largest size. A coupling is the size of eQVzz/h, for the isotope's tabulated quadrupole moment Q (Stone, IAEA, INDC(NDS)-0833, 2021). A site's number counts its element's sites in the structure's order.", "The gradients are those of the magnetic state, whose order, uneven filling of the orbitals or slight distortion can give a site a gradient or an asymmetry that the structure's symmetry forbids. Where it makes a site's atoms differ, the largest is given. An NQR line leaves out the hyperfine field of that order, which would split it.", "The remaining notes are on the crystal's structure and ground state.", "r²SCAN puts the magnetic metals Cr, Fe and Co too low in energy beside many of their compounds, so one that has been made can seem unstable, most of all where that element is among its competing phases."], "caution": "Some of these results are doubtful; see the notes after them.", "structure": {"cell": {"a": 10.191, "b": 3.717, "c": 10.134, "beta": 115.07}, "sites": [["Sc", "4i", 0.0063, 0, 0.3303], ["Sc", "4i", 0.193, 0, 0.1259], ["Co", "4i", 0.2933, 0, 0.6714], ["Ga", "4i", 0.3478, 0, 0.4453], ["Ga", "4i", 0.4701, 0, 0.1105]], "relaxed_in": "r²SCAN", "starting_structure": "a calculated one from the Alexandria database"}, "values": {"sites": {"Sc1": {"Vzz_1e21_V_per_m2": 2.07, "asymmetry": 0.75, "isotope": "45Sc", "quadrupole_coupling_size_MHz": 11.0, "highest_NQR_line_MHz": 2.21}, "Sc2": {"Vzz_1e21_V_per_m2": -0.87, "asymmetry": 0.66, "isotope": "45Sc", "quadrupole_coupling_size_MHz": 4.62, "highest_NQR_line_MHz": 0.944}, "Co": {"Vzz_1e21_V_per_m2": -2.49, "asymmetry": 0.17, "isotope": "59Co", "quadrupole_coupling_size_MHz": 25.3, "highest_NQR_line_MHz": 5.41}, "Ga1": {"Vzz_1e21_V_per_m2": 5.98, "asymmetry": 0.04, "Vzz_axis": "at 73° to its shortest bond (to Co)", "isotope": "69Ga", "quadrupole_coupling_size_MHz": 24.7, "highest_NQR_line_MHz": 12.4}, "Ga2": {"Vzz_1e21_V_per_m2": 5.86, "asymmetry": 0.94, "Vzz_axis": "along b", "isotope": "69Ga", "quadrupole_coupling_size_MHz": 24.2, "highest_NQR_line_MHz": 13.8}}}, "ground_state": {"method": "r²SCAN", "program": "dft", "energy_above_hull_meV_per_atom": 56, "magnetic_order": "antiferromagnetic"}, "notes_on_the_results": {"notes": ["By Löwdin's projections, Ga1's p orbital along the axis of Vzz holds 0.80 electrons, and the two across it 0.91 each on average; Ga2's p orbital along the axis of Vzz holds 0.86 electrons, and the two across it 0.94 each on average. These counts move charge from anions to cations, so they compare only between sites with like neighbours, and to about 0.03 electron. In our tests an imbalance of under 0.2 electron followed the gradient poorly.", "At Sc1, Sc2 and Co, a coarser mesh of k-points may change the gradient by up to a quarter, or by 0.04 × 10²¹ V/m² where it is small.", "Where the asymmetry is near 1, Vzz's sign and axis say little.", "The remaining notes are on the crystal's structure and ground state.", "DFT often gives a metal weak moments that the real one lacks, so this one's may not be real."]}, "run_times": {"this_property": ["r²SCAN single point with electric field gradients, 2 runs (20 atoms, spin-polarised): 2.1 min (288 k-points) and 4.9 min (600 k-points) on 16 vCPUs (AMD EPYC).", "r²SCAN single point (20 atoms, 400 k-points, spin-polarised): 3.5 min on 16 vCPUs (AMD EPYC).", "Together these used 2.8 vCPU-hours."]}}